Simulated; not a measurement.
{"material": "amorphous Si₅₆B₂₄Sr₂₀ oxide", "nominal_atomic_percent": {"B": 8.96, "O": 62.69, "Si": 20.9, "Sr": 7.46}, "how_its_cells_were_made": "The learned potential PET-MAD-S 1.6 cooled 6 melts of about 100 atoms (starting temperature 4100 to 4300 K) at 110 to 120 K/ps, with its pressure corrected to DFT's, to 45% of their starting temperature, and then to 300 K in a few ps. VASP, in r²SCAN+rVV10 without spin, then relaxed each glass's atoms and volume at 0 K. Springs kept the hot anions from pairing. So fast a quench leaves more disorder than a real glass has, and the composition may really crystallise or unmix.", "cell": "Number 3 of 6. One cell's values scatter about the glass's.", "atoms_in_the_cell": {"B": 8, "O": 62, "Si": 21, "Sr": 8}, "structure": {"method": "A learned potential's quench, last relaxed in r²SCAN+rVV10 by our DFT code.", "cubic_cell_side_angstrom": 11.25, "positions_angstrom": {"B": [[4.88, 8.88, 4.7], [7.07, 9.01, 8.12], [2.86, 9.18, 10.17], [4.97, 10.5, 7.85], [8.32, 3.0, 3.5], [10.51, 1.58, 1.86], [2.72, 9.66, 3.94], [3.52, 6.44, 2.23]], "O": [[2.26, 5.86, 1.97], [3.52, 8.69, 4.58], [1.38, 9.76, 6.64], [8.36, 8.95, 8.03], [5.59, 9.94, 4.36], [3.39, 3.59, 4.03], [6.83, 7.81, 2.68], [2.33, 2.57, 6.53], [10.13, 5.64, 5.49], [10.65, 3.51, 6.94], [9.4, 0.9, 1.41], [2.83, 2.26, 1.48], [4.1, 9.68, 7.19], [11.05, 1.59, 3.08], [8.86, 7.98, 1.0], [4.42, 5.79, 3.01], [8.16, 8.62, 4.88], [0.59, 4.76, 0.34], [2.15, 9.49, 9.06], [8.1, 1.66, 3.63], [7.64, 6.13, 4.54], [9.31, 4.34, 0.04], [5.97, 3.87, 4.25], [4.25, 8.94, 10.05], [2.25, 9.15, 0.12], [2.2, 6.53, 10.64], [4.57, 3.6, 6.32], [1.16, 4.25, 5.07], [0.76, 5.75, 7.27], [10.11, 10.25, 5.31], [7.35, 5.83, 1.01], [4.68, 0.29, 8.59], [10.24, 8.32, 3.24], [6.25, 7.95, 8.65], [0.2, 7.31, 1.05], [6.76, 0.44, 1.69], [3.86, 7.59, 1.59], [2.61, 10.94, 4.28], [8.66, 2.88, 8.47], [3.05, 5.18, 8.57], [4.76, 2.01, 10.86], [3.09, 5.43, 6.05], [4.28, 10.19, 1.36], [6.17, 4.07, 8.52], [11.0, 3.17, 9.55], [10.56, 1.05, 7.83], [8.74, 3.7, 4.59], [11.04, 2.46, 0.87], [2.14, 9.19, 2.74], [8.57, 10.42, 3.18], [5.37, 1.34, 5.03], [6.35, 10.15, 7.71], [8.22, 3.6, 2.27], [5.64, 7.69, 5.11], [3.49, 4.23, 10.97], [9.68, 5.84, 2.24], [2.79, 7.55, 7.51], [6.42, 8.15, 0.04], [4.81, 6.35, 10.06], [7.92, 4.93, 6.8], [7.0, 2.56, 6.49], [5.01, 3.52, 1.84]], "Si": [[7.04, 7.62, 4.27], [10.75, 3.63, 11.06], [8.61, 4.89, 1.4], [9.41, 9.43, 4.15], [7.44, 3.59, 7.71], [8.61, 5.12, 5.33], [10.25, 2.56, 8.2], [2.33, 6.04, 7.34], [4.72, 4.2, 3.26], [7.33, 7.45, 1.19], [3.4, 5.56, 10.12], [0.07, 4.74, 6.16], [5.7, 2.78, 5.5], [8.16, 0.53, 2.38], [4.0, 2.92, 0.65], [3.16, 9.1, 1.49], [2.58, 9.2, 7.48], [10.08, 7.41, 1.92], [5.42, 7.83, 10.05], [2.88, 3.78, 5.65], [1.28, 6.18, 0.68]], "Sr": [[5.49, 5.98, 7.06], [4.46, 0.66, 2.97], [10.51, 9.89, 7.77], [1.24, 3.49, 2.68], [0.8, 0.72, 5.43], [5.7, 11.13, 10.91], [4.02, 2.55, 8.55], [7.26, 11.19, 5.55]]}}, "density": {"method": "The volume that VASP's r²SCAN+rVV10 gave after the learned potential's quench.", "known_error": "It was 4% from the measured density (root mean square) in 45 oxide glasses and dense films.", "g_per_cm3": 2.76}, "thermal_conductivity": {"method": "Calculated by the harmonic theory of Allen and Feldman, in r²SCAN+rVV10 without spin, by our plane-wave PAW DFT code. That relaxed the cell's atoms again at its volume, to 0.003 eV/Å, and found its force constants by perturbation theory, at 500 eV and Γ. They were interpolated to 4×4×4 wavevectors, with the long-ranged forces of the Born charges. A mode's diffusivity sums its couplings to the others by the heat flux, and we gave that sum's delta function a Gaussian's standard deviation of 1.5 meV, which is four spacings of the lower half of the modes. The modes have Bose–Einstein statistics, and the structure is frozen at every temperature. Anharmonicity, the long free paths of sound waves, any electrons' heat and a film's interfaces are left out.", "known_error": "It usually reads low, and it failed its check on films. For about 55 bulk oxide glasses at room temperature, it gave a median 0.8 of the measured value, and 0.65 to 1.1 for eight in ten. About a quarter of those were measured as diffusivities, which we multiplied by our own heat capacities. For 19 oxide and nitride films the median was 0.8 too, but that range was 0.5 to 1.6, and it predicted the changes between one laboratory's films no better than assuming none. In–Zn and In–Ga–Zn oxides read 0.45 to 0.75, and no oxide of Hf or Zr could be checked. Other temperatures are nearly unchecked, and the cold values can be much lower still, as Si₃N₄'s was at 100 K.", "at_300_k_w_per_m_k": 0.612, "along_x_y_and_z_at_300_k_w_per_m_k": [0.616, 0.578, 0.641], "by_temperature_w_per_m_k": {"100 K": 0.333, "150 K": 0.441, "200 K": 0.515, "250 K": 0.57, "300 K": 0.612, "400 K": 0.671, "500 K": 0.71, "600 K": 0.736}}, "dielectric_response": {"method": "Perturbation theory in r²SCAN+rVV10 by our DFT code, on a shifted 2×2×2 mesh, with the ions' part from the harmonic modes at Γ. One soft mode can dominate that part in a cell.", "known_error": "These weren't themselves checked against measurements. In 356 oxide cells both constants were a median 2% above those of a method in VASP, whose static constant erred by about 25% against measured oxides. That one was 1.6 to 1.8 times too high for five of nine films with much La or Zr, and only 0.4 to 0.6 of the four highest measured constants, those of Nb₂O₅, SrTa₂O₆, LaLuO₃ and a bismuth borate.", "electronic_dielectric_constant": 2.37, "static_dielectric_constant": 5.39, "mean_born_charges_e": {"B": 2.14, "O": -1.66, "Si": 3.17, "Sr": 2.4}}, "run_times": ["r²SCAN+rVV10 relaxation, perturbation theory with a field and Allen–Feldman sums in our DFT code (99 atoms): 391 s on 16 vCPUs (AMD EPYC)."]}